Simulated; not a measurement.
{"material": "amorphous Al₀.₈Lu₀.₂O₁.₅ on Si", "family": "amorphous insulators on silicon, germanium and other cubic channels", "design": {"channel": "Si", "host": "Al", "guest": "Lu", "share": 0.2, "nitrogen": 0}, "what": "one periodic stack of amorphous Al₀.₈Lu₀.₂O₁.₅ and Si(001), with two interfaces", "formula": "Al40Lu10O91Si88", "method": "A stack is periodic, with two abrupt interfaces on Si(001), and has no native oxide, interlayer, hydrogen or fixed charge. The insulator has just enough extra anions to take the electrons of the faces' cut bonds. The insulator was melted and quenched between the faces by the learned potential PET-MAD, with every mass set to 25 u, under restraints that keep the channel whole, its back bonds free of anions, the anions apart and the film unpolarised. Then r²SCAN relaxed it for up to about eight steps at one k-point, with the channel's inner planes held, and lined up the two sides by the potentials at their atoms. The insulator's edges are medians over 6 cells of the glass alone, which PET-MAD quenched and r²SCAN relaxed. They are from PBE0 with 1/ε∞ of exact exchange, in one snapshot of PET-MAD's zero-point and 300 K vibrations. The channel's edges are HSE06's at r²SCAN's lattice, with the valence edge raised as spin–orbit coupling raises r²SCAN's. The code is our DFT code, but for the channel's lattice and spin–orbit shift and the glass's ε∞, which are VASP's.", "check_against_measurements": {"summary": "This method failed its check, against internal photoemission from one group on 12 channels and photoemission from seven groups on silicon. Between channels, a change in the insulator's conduction edge over the channel's valence edge was 0.68 eV off (root mean square), where 0.5 was allowed and predicting no change gives 0.70. A change of insulator was 0.69 eV off for electrons, against 0.64, and 0.87 for holes, against 0.92. Without silica, both were about twice as far off as predicting no change. Against internal photoemission, the conduction edges of insulators other than silica lay 0.5 eV too low on silicon, on average, and 0.5 eV too high on germanium. Barriers for holes were 0.7 eV too high on average, and Al₂O₃'s and HfO₂'s on silicon 0.9 to 2.3 eV too high. Nine of the alloy channels weren't compared, SiGe among them. The channel's gap, which the barrier for electrons subtracts, is unchecked, as are the density, the permittivity and the bonds.", "properties": {}}, "caveats": ["The potential feels no long-range field, and it sets where the ions near the interface end up, and so the interface's dipole. Melting eight pairs again in r²SCAN moved their mean barriers by up to 0.7 eV, and the standard errors leave that out.", "A stack has a gap if r²SCAN gives it over 0.3 eV at its one k-point. The others are averaged in, and the mean is unsound if they are the majority.", "By our own rule, a cell is partly crystallised if its cations' strongest Bragg peak is over half a perfect crystal's. Glassy ones have 0.15 to 0.4 of it, and some lie between.", "The hybrid's gaps of these glasses can miss those of real films by about 2 eV either way. Silica's is 9.9 eV against a measured 8.9 (Afanas'ev and Stesmans, 2000)."], "why_null": "On silicon, melts by this potential put the conduction edges of Al₂O₃, AlN and ZrO₂ 0.9 to 1.7 eV below those from internal photoemission, so such melts' barriers are left null where the cations are mostly Al or mostly Zr.", "against_photoemission": "This very pair wasn't compared. In the check's Al₂O₃ on Si, the insulator's conduction edge over the channel's valence edge is 1.37 eV below the median of 4 series of measurements (whose values span 0.6 eV), and the barrier for holes is 1.87 eV above the median of 6 series of measurements (whose values span 1.0 eV). This design may miss by another amount.", "this_stack": {"electron_barrier_ev": null, "hole_barrier_ev": null, "r2scan_gap_at_one_k_point_ev": 0.791}, "mean_of_all_stacks": {"electron_barrier_ev": null, "hole_barrier_ev": null, "percent_with_a_gap": 80.0}, "partly_crystallised": false, "strongest_bragg_peak_of_the_cations": 0.187, "mean_atom_of_the_channel_faces": {"bonds_to_insulator_anions": 2.0, "bonds_to_insulator_cations": 0.125, "bonds_along_the_face": 0.0, "share_with_under_four_bonds": 0.0}, "largest_force_left_ev_angstrom": 0.103, "quench_ps": 13.8, "structure_from_learned_potential": {"lattice_angstrom": [[10.88, 0.0, 0.0], [0.0, 10.88, 0.0], [0.0, 0.0, 30.477]], "sites_fractional": [["Si", 0.0023, 0.0109, 0.4457], ["Si", 0.2043, 0.2232, 0.4534], ["Si", 0.028, 0.5149, 0.4499], ["Si", 0.2337, 0.732, 0.4443], ["Si", 0.5236, 0.0132, 0.4445], ["Si", 0.7217, 0.23, 0.4491], ["Si", 0.4999, 0.4945, 0.4409], ["Si", 0.7165, 0.7185, 0.4507], ["Si", 0.1218, 0.3703, 0.4026], ["Si", 0.3651, 0.1229, 0.4079], ["Si", 0.1202, 0.8744, 0.4021], ["Si", 0.3671, 0.6182, 0.3997], ["Si", 0.6216, 0.364, 0.3997], ["Si", 0.8697, 0.1289, 0.403], ["Si", 0.6285, 0.8694, 0.4019], ["Si", 0.8733, 0.6194, 0.4084], ["Si", 0.9953, 0.2502, 0.3574], ["Si", 0.249, 0.9991, 0.3586], ["Si", 0.9938, 0.7462, 0.3592], ["Si", 0.2448, 0.493, 0.3562], ["Si", 0.4899, 0.2427, 0.358], ["Si", 0.7515, 0.9982, 0.3576], ["Si", 0.498, 0.7476, 0.3574], ["Si", 0.7504, 0.498, 0.3589], ["Si", 0.125, 0.125, 0.3124], ["Si", 0.375, 0.375, 0.3124], ["Si", 0.125, 0.625, 0.3124], ["Si", 0.375, 0.875, 0.3124], ["Si", 0.625, 0.125, 0.3124], ["Si", 0.875, 0.375, 0.3124], ["Si", 0.625, 0.625, 0.3124], ["Si", 0.875, 0.875, 0.3124], ["Si", 0.0, 0.0, 0.2677], ["Si", 0.25, 0.25, 0.2677], ["Si", 0.0, 0.5, 0.2677], ["Si", 0.25, 0.75, 0.2677], ["Si", 0.5, 0.0, 0.2677], ["Si", 0.75, 0.25, 0.2677], ["Si", 0.5, 0.5, 0.2677], ["Si", 0.75, 0.75, 0.2677], ["Si", 0.125, 0.375, 0.2231], ["Si", 0.375, 0.125, 0.2231], ["Si", 0.125, 0.875, 0.2231], ["Si", 0.375, 0.625, 0.2231], ["Si", 0.625, 0.375, 0.2231], ["Si", 0.875, 0.125, 0.2231], ["Si", 0.625, 0.875, 0.2231], ["Si", 0.875, 0.625, 0.2231], ["Si", 0.0, 0.25, 0.1785], ["Si", 0.25, 0.0, 0.1785], ["Si", 0.0, 0.75, 0.1785], ["Si", 0.25, 0.5, 0.1785], ["Si", 0.5, 0.25, 0.1785], ["Si", 0.75, 0.0, 0.1785], ["Si", 0.5, 0.75, 0.1785], ["Si", 0.75, 0.5, 0.1785], ["Si", 0.125, 0.125, 0.1339], ["Si", 0.375, 0.375, 0.1339], ["Si", 0.125, 0.625, 0.1339], ["Si", 0.375, 0.875, 0.1339], ["Si", 0.625, 0.125, 0.1339], ["Si", 0.875, 0.375, 0.1339], ["Si", 0.625, 0.625, 0.1339], ["Si", 0.875, 0.875, 0.1339], ["Si", 0.0025, 0.0026, 0.0882], ["Si", 0.2522, 0.2441, 0.0902], ["Si", 0.0057, 0.4978, 0.0896], ["Si", 0.2524, 0.7464, 0.0866], ["Si", 0.5058, 0.9987, 0.09], ["Si", 0.748, 0.2501, 0.0893], ["Si", 0.4976, 0.5043, 0.0876], ["Si", 0.7511, 0.7485, 0.089], ["Si", 0.1277, 0.3663, 0.0458], ["Si", 0.3859, 0.127, 0.0464], ["Si", 0.1368, 0.8852, 0.0433], ["Si", 0.3709, 0.617, 0.0376], ["Si", 0.6283, 0.3805, 0.0451], ["Si", 0.8739, 0.1288, 0.0441], ["Si", 0.6301, 0.8777, 0.044], ["Si", 0.8851, 0.6277, 0.0461], ["Si", 0.9789, 0.2721, 0.0004], ["Si", 0.2906, 0.9872, 0.999], ["Si", 0.9922, 0.7751, 0.0037], ["Si", 0.2667, 0.4489, 0.9951], ["Si", 0.4947, 0.264, 0.0013], ["Si", 0.7785, 0.9817, 0.9988], ["Si", 0.4872, 0.7715, 0.0006], ["Si", 0.779, 0.4837, 0.0032], ["Al", 0.672, 0.6684, 0.9271], ["O", 0.2075, 0.2662, 0.7014], ["O", 0.8373, 0.8286, 0.801], ["O", 0.5467, 0.264, 0.5658], ["Lu", 0.1482, 0.7009, 0.5365], ["Al", 0.2818, 0.7115, 0.6281], ["O", 0.3865, 0.3603, 0.9843], ["O", 0.714, 0.8005, 0.7294], ["Al", 0.2141, 0.0357, 0.8268], ["O", 0.0587, 0.7625, 0.8653], ["Al", 0.6789, 0.7995, 0.8098], ["O", 0.7984, 0.2226, 0.889], ["Al", 0.2948, 0.113, 0.9018], ["O", 0.9762, 0.6766, 0.7702], ["O", 0.729, 0.733, 0.6324], ["O", 0.7198, 0.1628, 0.7905], ["O", 0.1057, 0.9265, 0.8037], ["O", 0.2022, 0.1604, 0.7895], ["O", 0.1055, 0.1115, 0.4635], ["O", 0.7497, 0.2872, 0.4966], ["Al", 0.9352, 0.8734, 0.5332], ["Lu", 0.8903, 0.4925, 0.7703], ["Al", 0.1279, 0.6564, 0.751], ["Al", 0.4958, 0.6282, 0.8482], ["O", 0.2764, 0.8024, 0.5802], ["O", 0.085, 0.9081, 0.5481], ["O", 0.0252, 0.2123, 0.9552], ["O", 0.4822, 0.651, 0.5477], ["O", 0.5811, 0.6271, 0.6951], ["O", 0.6295, 0.8283, 0.8643], ["O", 0.4392, 0.2184, 0.7369], ["O", 0.5589, 0.7409, 0.9552], ["O", 0.9175, 0.5184, 0.6252], ["O", 0.9651, 0.1842, 0.8301], ["O", 0.4592, 0.1177, 0.6309], ["Al", 0.0101, 0.609, 0.6612], ["O", 0.3821, 0.8721, 0.9877], ["O", 0.5963, 0.3847, 0.7552], ["Al", 0.3333, 0.8674, 0.7125], ["O", 0.2616, 0.3925, 0.7766], ["Lu", 0.441, 0.8439, 0.541], ["O", 0.4943, 0.9684, 0.6998], ["O", 0.133, 0.3772, 0.8521], ["O", 0.9659, 0.2526, 0.656], ["O", 0.7256, 0.2379, 0.6979], ["O", 0.2227, 0.2949, 0.4996], ["Al", 0.1108, 0.4717, 0.9023], ["O", 0.6209, 0.5831, 0.8816], ["O", 0.5693, 0.3965, 0.6607], ["O", 0.2127, 0.5165, 0.5481], ["O", 0.1848, 0.7917, 0.728], ["Al", 0.7413, 0.9191, 0.898], ["O", 0.711, 0.7163, 0.5055], ["O", 0.5874, 0.6606, 0.7972], ["O", 0.9599, 0.9457, 0.7277], ["O", 0.1269, 0.6301, 0.462], ["O", 0.5801, 0.9273, 0.7929], ["Al", 0.9686, 0.869, 0.8341], ["O", 0.3607, 0.0096, 0.8524], ["O", 0.9186, 0.942, 0.4819], ["O", 0.2187, 0.5715, 0.8787], ["O", 0.4965, 0.938, 0.4877], ["Al", 0.9202, 0.3555, 0.6122], ["O", 0.9057, 0.7083, 0.6912], ["O", 0.8114, 0.3999, 0.8239], ["O", 0.1285, 0.6768, 0.6339], ["Lu", 0.7644, 0.4344, 0.8923], ["O", 0.8128, 0.8726, 0.5699], ["Al", 0.7407, 0.6679, 0.6852], ["Al", 0.6482, 0.1751, 0.9143], ["Al", 0.2485, 0.482, 0.8282], ["O", 0.2856, 0.7765, 0.4915], ["Al", 0.4267, 0.3758, 0.7656], ["O", 0.0404, 0.7216, 0.9574], ["O", 0.4088, 0.513, 0.7287], ["O", 0.3743, 0.5746, 0.6316], ["Al", 0.0897, 0.2688, 0.8115], ["Lu", 0.8706, 0.111, 0.6877], ["O", 0.6038, 0.6079, 0.4518], ["Al", 0.1525, 0.3907, 0.7317], ["Lu", 0.1587, 0.2294, 0.6298], ["O", 0.7766, 0.3008, 0.5941], ["O", 0.2087, 0.6248, 0.7991], ["O", 0.5721, 0.1894, 0.9646], ["O", 0.0485, 0.3261, 0.5786], ["Lu", 0.6328, 0.2103, 0.6332], ["O", 0.5555, 0.8977, 0.6018], ["O", 0.6878, 0.4991, 0.5475], ["Lu", 0.8083, 0.6524, 0.5713], ["Al", 0.9615, 0.694, 0.9097], ["Al", 0.5146, 0.9502, 0.8488], ["O", 0.2524, 0.0062, 0.7291], ["O", 0.6199, 0.1226, 0.4567], ["Al", 0.5933, 0.5907, 0.5128], ["Al", 0.5705, 0.8825, 0.7374], ["Al", 0.4726, 0.5214, 0.6718], ["O", 0.8745, 0.3764, 0.9849], ["O", 0.3108, 0.2965, 0.5903], ["Al", 0.4621, 0.331, 0.8637], ["O", 0.9582, 0.5327, 0.8988], ["O", 0.7461, 0.0285, 0.6449], ["Al", 0.7154, 0.8911, 0.6137], ["Al", 0.121, 0.3876, 0.5316], ["O", 0.8061, 0.7569, 0.9128], ["O", 0.7318, 0.5397, 0.9556], ["Al", 0.4614, 0.9599, 0.6425], ["O", 0.0262, 0.3532, 0.7657], ["O", 0.7831, 0.5105, 0.7124], ["O", 0.1509, 0.0871, 0.8754], ["O", 0.8861, 0.8781, 0.9928], ["Al", 0.1122, 0.9309, 0.7446], ["O", 0.8865, 0.9562, 0.8727], ["O", 0.1779, 0.4548, 0.9529], ["O", 0.478, 0.2681, 0.8117], ["O", 0.1631, 0.0446, 0.6256], ["O", 0.1001, 0.5354, 0.7111], ["Al", 0.4083, 0.1723, 0.5782], ["Al", 0.8828, 0.7994, 0.7414], ["O", 0.4819, 0.464, 0.4938], ["Al", 0.205, 0.9609, 0.5797], ["O", 0.342, 0.0327, 0.5595], ["Al", 0.8124, 0.2349, 0.8283], ["Al", 0.2879, 0.1645, 0.7373], ["O", 0.4162, 0.4822, 0.8372], ["Al", 0.5059, 0.6354, 0.7467], ["O", 0.7562, 0.0199, 0.946], ["O", 0.348, 0.8393, 0.6569], ["O", 0.4381, 0.7804, 0.744], ["Lu", 0.3915, 0.4673, 0.5625], ["Al", 0.22, 0.7102, 0.8515], ["Lu", 0.9696, 0.119, 0.9], ["Al", 0.6887, 0.3353, 0.546], ["O", 0.5992, 0.3239, 0.892], ["O", 0.0061, 0.4492, 0.4968], ["O", 0.351, 0.2548, 0.8919], ["O", 0.6114, 0.0437, 0.882], ["O", 0.381, 0.7459, 0.8515], ["O", 0.9567, 0.7084, 0.5342], ["Al", 0.5856, 0.2236, 0.7713], ["O", 0.2689, 0.0513, 0.9522], ["Al", 0.6756, 0.3904, 0.7051]]}, "structure_after_r2scan": {"lattice_angstrom": [[10.88, 0.0, 0.0], [0.0, 10.88, 0.0], [0.0, 0.0, 30.477]], "sites_fractional": [["Si", 0.0049, 0.0151, 0.4442], ["Si", 0.2057, 0.227, 0.4519], ["Si", 0.0289, 0.5205, 0.4486], ["Si", 0.2352, 0.7368, 0.4426], ["Si", 0.5266, 0.0173, 0.4436], ["Si", 0.7234, 0.2338, 0.4472], ["Si", 0.5018, 0.4993, 0.4394], ["Si", 0.7183, 0.7229, 0.4488], ["Si", 0.1219, 0.3736, 0.4023], ["Si", 0.3659, 0.1255, 0.4083], ["Si", 0.1218, 0.8779, 0.4012], ["Si", 0.3674, 0.6213, 0.399], ["Si", 0.6221, 0.3669, 0.3988], ["Si", 0.8709, 0.1315, 0.4023], ["Si", 0.629, 0.8738, 0.401], ["Si", 0.8743, 0.6226, 0.4075], ["Si", 0.9968, 0.2516, 0.3568], ["Si", 0.251, 0.0017, 0.3581], ["Si", 0.9961, 0.748, 0.3585], ["Si", 0.2458, 0.4941, 0.3557], ["Si", 0.4906, 0.2433, 0.3576], ["Si", 0.7532, 0.0002, 0.3568], ["Si", 0.4999, 0.7492, 0.3569], ["Si", 0.7512, 0.5, 0.3582], ["Si", 0.125, 0.125, 0.3124], ["Si", 0.375, 0.375, 0.3124], ["Si", 0.125, 0.625, 0.3124], ["Si", 0.375, 0.875, 0.3124], ["Si", 0.625, 0.125, 0.3124], ["Si", 0.875, 0.375, 0.3124], ["Si", 0.625, 0.625, 0.3124], ["Si", 0.875, 0.875, 0.3124], ["Si", 0.0, 0.0, 0.2677], ["Si", 0.25, 0.25, 0.2677], ["Si", 0.0, 0.5, 0.2677], ["Si", 0.25, 0.75, 0.2677], ["Si", 0.5, 0.0, 0.2677], ["Si", 0.75, 0.25, 0.2677], ["Si", 0.5, 0.5, 0.2677], ["Si", 0.75, 0.75, 0.2677], ["Si", 0.125, 0.375, 0.2231], ["Si", 0.375, 0.125, 0.2231], ["Si", 0.125, 0.875, 0.2231], ["Si", 0.375, 0.625, 0.2231], ["Si", 0.625, 0.375, 0.2231], ["Si", 0.875, 0.125, 0.2231], ["Si", 0.625, 0.875, 0.2231], ["Si", 0.875, 0.625, 0.2231], ["Si", 0.0, 0.25, 0.1785], ["Si", 0.25, 0.0, 0.1785], ["Si", 0.0, 0.75, 0.1785], ["Si", 0.25, 0.5, 0.1785], ["Si", 0.5, 0.25, 0.1785], ["Si", 0.75, 0.0, 0.1785], ["Si", 0.5, 0.75, 0.1785], ["Si", 0.75, 0.5, 0.1785], ["Si", 0.125, 0.125, 0.1339], ["Si", 0.375, 0.375, 0.1339], ["Si", 0.125, 0.625, 0.1339], ["Si", 0.375, 0.875, 0.1339], ["Si", 0.625, 0.125, 0.1339], ["Si", 0.875, 0.375, 0.1339], ["Si", 0.625, 0.625, 0.1339], ["Si", 0.875, 0.875, 0.1339], ["Si", 0.0018, 0.0029, 0.0881], ["Si", 0.25, 0.2456, 0.09], ["Si", 0.0048, 0.4987, 0.0897], ["Si", 0.2528, 0.7467, 0.0867], ["Si", 0.5046, 0.9996, 0.0898], ["Si", 0.7479, 0.2505, 0.0893], ["Si", 0.4971, 0.5045, 0.0876], ["Si", 0.7503, 0.7495, 0.089], ["Si", 0.1259, 0.3687, 0.0453], ["Si", 0.3827, 0.1272, 0.0463], ["Si", 0.1364, 0.8854, 0.0434], ["Si", 0.3716, 0.6188, 0.0372], ["Si", 0.6268, 0.3799, 0.0452], ["Si", 0.873, 0.1295, 0.0436], ["Si", 0.6293, 0.8782, 0.0436], ["Si", 0.8848, 0.6295, 0.0459], ["Si", 0.9766, 0.2749, 0.0001], ["Si", 0.2881, 0.9875, 0.999], ["Si", 0.9923, 0.7764, 0.0035], ["Si", 0.267, 0.4529, 0.9958], ["Si", 0.4913, 0.2647, 0.0017], ["Si", 0.7778, 0.9814, 0.9987], ["Si", 0.4864, 0.7742, 0.9998], ["Si", 0.7771, 0.4853, 0.0044], ["Al", 0.6718, 0.6699, 0.9276], ["O", 0.203, 0.2762, 0.702], ["O", 0.8342, 0.8339, 0.7995], ["O", 0.5526, 0.2673, 0.5639], ["Lu", 0.1494, 0.7058, 0.5347], ["Al", 0.282, 0.7181, 0.6272], ["O", 0.3849, 0.3623, 0.9841], ["O", 0.7104, 0.8089, 0.7289], ["Al", 0.2036, 0.0474, 0.8271], ["O", 0.057, 0.7746, 0.8653], ["Al", 0.6763, 0.8066, 0.8083], ["O", 0.7868, 0.22, 0.8894], ["Al", 0.2845, 0.1206, 0.9028], ["O", 0.9754, 0.6836, 0.7697], ["O", 0.731, 0.7395, 0.6311], ["O", 0.7093, 0.1671, 0.7923], ["O", 0.0977, 0.9378, 0.8029], ["O", 0.1925, 0.1729, 0.7897], ["O", 0.1065, 0.116, 0.4629], ["O", 0.7553, 0.2924, 0.4945], ["Al", 0.9365, 0.8799, 0.5321], ["Lu", 0.8822, 0.503, 0.7732], ["Al", 0.128, 0.6653, 0.7514], ["Al", 0.5037, 0.6389, 0.849], ["O", 0.276, 0.8076, 0.5791], ["O", 0.0855, 0.9145, 0.5477], ["O", 0.0225, 0.2201, 0.9538], ["O", 0.4866, 0.6568, 0.5464], ["O", 0.5803, 0.6368, 0.6929], ["O", 0.6268, 0.8202, 0.8632], ["O", 0.4317, 0.2225, 0.7386], ["O", 0.556, 0.7452, 0.9534], ["O", 0.9186, 0.5236, 0.6253], ["O", 0.9583, 0.1956, 0.8316], ["O", 0.4639, 0.1232, 0.6291], ["Al", 0.0099, 0.6159, 0.6613], ["O", 0.3815, 0.8749, 0.9864], ["O", 0.5944, 0.3831, 0.7539], ["Al", 0.3305, 0.877, 0.7118], ["O", 0.2606, 0.4098, 0.7762], ["Lu", 0.4406, 0.8484, 0.5392], ["O", 0.49, 0.9756, 0.6994], ["O", 0.1329, 0.3928, 0.8514], ["O", 0.9717, 0.2589, 0.6538], ["O", 0.7364, 0.2458, 0.6948], ["O", 0.2249, 0.2986, 0.4986], ["Al", 0.1118, 0.4829, 0.9029], ["O", 0.6245, 0.5819, 0.8819], ["O", 0.573, 0.4026, 0.66], ["O", 0.2164, 0.5221, 0.5463], ["O", 0.1824, 0.8008, 0.7277], ["Al", 0.732, 0.9187, 0.8979], ["O", 0.7153, 0.7197, 0.5038], ["O", 0.5874, 0.6644, 0.7958], ["O", 0.9567, 0.9525, 0.7263], ["O", 0.1277, 0.6361, 0.461], ["O", 0.57, 0.9274, 0.7937], ["Al", 0.963, 0.8758, 0.8335], ["O", 0.3476, 0.0145, 0.8521], ["O", 0.9214, 0.9464, 0.4807], ["O", 0.2164, 0.5881, 0.8792], ["O", 0.5052, 0.9417, 0.4874], ["Al", 0.9244, 0.3623, 0.6109], ["O", 0.9037, 0.7147, 0.6906], ["O", 0.8054, 0.4043, 0.8259], ["O", 0.1294, 0.6818, 0.6337], ["Lu", 0.76, 0.4318, 0.8957], ["O", 0.8127, 0.8781, 0.5682], ["Al", 0.7398, 0.6751, 0.6841], ["Al", 0.6344, 0.1699, 0.9134], ["Al", 0.2488, 0.4975, 0.8287], ["O", 0.2879, 0.7821, 0.49], ["Al", 0.4231, 0.3833, 0.7634], ["O", 0.0417, 0.7259, 0.9567], ["O", 0.4124, 0.518, 0.7266], ["O", 0.3765, 0.5818, 0.6297], ["Al", 0.082, 0.2814, 0.8133], ["Lu", 0.8756, 0.1151, 0.6836], ["O", 0.6054, 0.6125, 0.4506], ["Al", 0.1488, 0.4014, 0.7325], ["Lu", 0.1647, 0.2391, 0.629], ["O", 0.7819, 0.3063, 0.592], ["O", 0.2123, 0.6424, 0.7998], ["O", 0.5638, 0.1886, 0.9641], ["O", 0.0547, 0.3344, 0.5778], ["Lu", 0.6367, 0.2184, 0.6313], ["O", 0.5541, 0.9015, 0.6011], ["O", 0.6907, 0.5033, 0.5459], ["Lu", 0.8083, 0.6594, 0.5695], ["Al", 0.9595, 0.7005, 0.9097], ["Al", 0.4923, 0.929, 0.8512], ["O", 0.2479, 0.0153, 0.7291], ["O", 0.6215, 0.1277, 0.4567], ["Al", 0.5967, 0.5954, 0.5113], ["Al", 0.5659, 0.8905, 0.7376], ["Al", 0.4757, 0.5282, 0.6697], ["O", 0.8706, 0.3784, 0.9841], ["O", 0.3176, 0.3024, 0.5896], ["Al", 0.4533, 0.3432, 0.8656], ["O", 0.9571, 0.5396, 0.8986], ["O", 0.7457, 0.0356, 0.6419], ["Al", 0.7142, 0.8963, 0.6117], ["Al", 0.124, 0.3936, 0.5297], ["O", 0.804, 0.7597, 0.9129], ["O", 0.7273, 0.5418, 0.957], ["Al", 0.4611, 0.9658, 0.6416], ["O", 0.022, 0.367, 0.7669], ["O", 0.779, 0.5191, 0.7139], ["O", 0.1405, 0.0978, 0.8757], ["O", 0.8872, 0.88, 0.9913], ["Al", 0.1086, 0.9386, 0.7439], ["O", 0.8753, 0.9599, 0.871], ["O", 0.1814, 0.4624, 0.9527], ["O", 0.4678, 0.2881, 0.8123], ["O", 0.1659, 0.0542, 0.6242], ["O", 0.1025, 0.5456, 0.7107], ["Al", 0.4131, 0.1772, 0.5763], ["Al", 0.8801, 0.8061, 0.7405], ["O", 0.4841, 0.4683, 0.4925], ["Al", 0.2061, 0.9674, 0.5785], ["O", 0.3441, 0.0378, 0.5583], ["Al", 0.8036, 0.2393, 0.8296], ["Al", 0.2798, 0.173, 0.7381], ["O", 0.4132, 0.499, 0.8411], ["Al", 0.5062, 0.6427, 0.7449], ["O", 0.7525, 0.0194, 0.9457], ["O", 0.3451, 0.8477, 0.6561], ["O", 0.4347, 0.7856, 0.7421], ["Lu", 0.3944, 0.4742, 0.5604], ["Al", 0.2206, 0.7263, 0.8523], ["Lu", 0.9581, 0.1201, 0.9016], ["Al", 0.6939, 0.3398, 0.5438], ["O", 0.592, 0.3232, 0.892], ["O", 0.008, 0.4561, 0.496], ["O", 0.3416, 0.2617, 0.8918], ["O", 0.595, 0.0318, 0.8838], ["O", 0.3892, 0.7677, 0.8525], ["O", 0.9586, 0.7148, 0.5338], ["Al", 0.5743, 0.2285, 0.7749], ["O", 0.2608, 0.0502, 0.9519], ["Al", 0.678, 0.3932, 0.705]]}, "definitions": "The barrier for holes is the channel's valence edge less the insulator's, and that for electrons is the insulator's conduction edge less the channel's. By our own rule, the glass's valence edge passes over one filled level for every 20 anions, which in oxides usually puts it 0.2 to 0.7 eV under the highest, and with nitrogen can put it further. Its conduction edge passes over up to as many empty levels that are spread over fewer than ten atoms.", "run_times": ["r²SCAN and HSE06 on the channel's crystal in our DFT code (8 atoms): 26 s on 16 vCPUs (Intel Xeon).", "melt, quench and vibrations of the glass with PET-MAD, 6 runs (115 atoms): 2,633 to 2,758 s each on 4 vCPUs (AMD EPYC).", "r²SCAN relaxation of the glass in our DFT code, 6 runs (115 atoms): 88 to 269 s each on 16 vCPUs (AMD EPYC).", "levels of the glass in our DFT code, once with HSE06 and twice with dielectric-dependent PBE0, 6 runs (115 atoms): 212 to 676 s each on 16 vCPUs (AMD EPYC, Intel Xeon).", "melt and quench of the insulator on the channel with PET-MAD, 10 runs (229 atoms): 524 to 1,152 s each on 16 vCPUs (AMD EPYC, Intel Xeon).", "r²SCAN relaxation of the stack in our DFT code, 10 runs (229 atoms): 95 to 261 s each on 16 vCPUs (AMD EPYC, Intel Xeon)."]}